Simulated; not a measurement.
{"formula": "BaHgNpBr6", "space_group": "P312", "property": "relaxed structure and formation energy", "method": {"name": "r²SCAN+rVV10", "program": "dft", "known_error": "On compounds of Pa to Cm in our tests, with or without rVV10, it missed over 50 measured formation enthalpies by 0.07 to 0.08 eV per atom and 147 volumes by 2.2% on average."}, "notes": ["The values with spin–orbit coupling rest on a further run, with no atom moved and the spins started along c. All the others leave it out. With Pa to Cm we haven't tested the coupling's effect on the formation energy against measurement, and it can differ much between functionals and between programs.", "The hull is built from a list of measured and predicted phases of these elements, in the same method. Most of those were relaxed by a learned potential and then loosely by DFT, which in a few left the potential's cell as it was.", "In our tests the cohesive energies of Th to Cm missed by up to 1 eV per atom.", "Our list of phases has no other structure of this formula, so none was compared.", "A partly filled 5f shell has several states in r²SCAN, and a calculation can end in one that is up to 0.1 eV per atom above the lowest, with another gap and another ranking of the magnetic orders.", "The moments on neptunium are the spins alone, without the orbital moment, which opposes the spin and is usually as large or larger. The real moments on neptunium, and their order, may be quite different, or they may vanish.", "Neptunium has no stable isotope, so this crystal is radioactive.", "r²SCAN+rVV10 can choose the wrong magnetic order, or give one to a crystal that really has none."], "caution": "Some of these results are doubtful; see the notes after them.", "structure": {"cell": {"a": 7.995, "c": 6.73}, "sites": [["Ba", "1a", 0, 0, 0], ["Hg", "1d", "1/3", "2/3", 0.5], ["Np", "1e", "2/3", "1/3", 0], ["Br", "6l", 0.3751, 0.061, 0.7601]], "relaxed_in": "r²SCAN+rVV10", "before_relaxation": {"source": "a calculated one from the Alexandria database", "space_group": "P312", "cell": {"a": 8.025, "c": 8.467}, "sites": [["Ba", "1a", 0, 0, 0], ["Hg", "1d", "1/3", "2/3", 0.5], ["Np", "1e", "2/3", "1/3", 0], ["Br", "6l", 0.3776, 0.0565, 0.8095]]}}, "values": {"formation_energy_eV_per_atom": -1.639, "energy_above_hull_meV_per_atom": 191, "cohesive_energy_eV_per_atom": 3.5, "band_gap_eV": 0.57, "gap_is_direct": false, "least_direct_gap_eV": 0.74, "density_g_per_cm3": 4.7, "volume_Å3_per_atom": 41.4, "magnetic_order": "ferromagnetic", "kind_of_order_is_decided_in_this_method": false, "net_moment_μB_per_formula_unit": 3.0, "formation_energy_with_spin_orbit_eV_per_atom": -1.624, "band_gap_with_spin_orbit_eV": 0.52, "dimensions_of_bonding": 3, "is_polar": false, "nearest_neighbours_Å": {"Np–Br": 2.78, "Ba–Br": 3.22, "Hg–Br": 3.47}, "neighbours": {"Ba": "6 Br at 3.22 Å [BaBr₆ octahedron, angles 73 to 97°]", "Hg": "6 Br at 3.47 Å [HgBr₆ octahedron, angles 76 to 97°]", "Np": "6 Br at 2.78 Å [NpBr₆ octahedron, angles 87 to 94°]", "Br": "1 Np at 2.78 Å, 1 Ba at 3.22 Å and 1 Hg at 3.47 Å"}, "lowest_mixture_of_other_formulas": [{"formula": "NpBr3", "space_group": "P6_3/m", "share_of_atoms": 0.444, "formation_energy_eV_per_atom": -1.952, "structure_is_from": "the Materials Project"}, {"formula": "BaBr2", "space_group": "Pnma", "share_of_atoms": 0.333, "formation_energy_eV_per_atom": -2.556, "structure_is_from": "the Materials Project"}, {"formula": "HgBr", "space_group": "I4/mmm", "share_of_atoms": 0.222, "formation_energy_eV_per_atom": -0.492, "structure_is_from": "the Materials Project"}], "energy_above_that_mixture_meV_per_atom": 191}, "notes_on_the_results": {"notes": ["DFT reaches this structure both by itself and after a learned potential has taken the relaxation's first steps. No distortion of lower symmetry was looked for, except any that an order of spins or orbitals brings, so the crystal may be unstable against one.", "Another state ties with parallel spins, which are shown by convention.", "The lowest orders that were compared lie within 1 meV per magnetic atom of each other, so in this method the crystal would order only below about 10 K, if at all, unless other pairs of spins couple more strongly.", "The crystal's relaxation moved far from the starting structure.", "Through its 6 Br, Ba shares edges with 3 Np, and corners with 6 Hg. Through its 6 Br, Hg shares corners with 6 Ba and 6 Np. Through its 6 Br, Np shares edges with 3 Ba, and corners with 6 Hg.", "The crystal's strongest bonds, judged by their lengths, formed layers before its relaxation, and now form a three-dimensional network. A bond that joins them, Hg–Br, has shortened from 3.96 to 3.47 Å.", "The formation energy is relative to bcc Ba, solid Hg, α-Np and solid Br₂.", "The magnetic order is undecided, since the lowest states are too close to rank with confidence.", "The gap depends on the order: in r²SCAN+rVV10 and on the same k-points, another state, with opposed spins and no net moment, has a gap that is 0.08 eV wider.", "The band gap runs from the top of the valence bands at A in the minority spin to the bottom of the conduction bands at a point near k = (0.67, −0.33, 0.17) in the other. The least direct gap within one spin lies at A. r²SCAN puts the filled 5f levels of neptunium too high and the empty ones too low, so the real gap may be much wider than r²SCAN's, as it was by 1.5 to 2 eV in our tests of three dioxides. Here k is in the reciprocal axes of the conventional cell.", "Spin–orbit coupling changes the gap by at most a third, and on average narrows the direct gaps by under a third of the least one, so the bands are taken not to be inverted by it."]}, "run_times": {"relaxation_and_ground_state": ["The learned potential PET-OMat, first guess at the structure, which DFT may not use (9 atoms): 8 s on 4 vCPUs (Intel Xeon).", "r²SCAN+rVV10 single point, 5 runs (9 atoms, spin-polarised): from 36 s (80 k-points, light settings) to 2.3 min (3×3×3 k-mesh) on 4 vCPUs, summing to 6.5 min.", "r²SCAN+rVV10 single point, 12 runs (spin-polarised): from 17 s (9 atoms, 128 k-points, light settings) to 4.1 min (36 atoms, 32 k-points, light settings) on 16 vCPUs (Intel Xeon), summing to 15 min.", "r²SCAN+rVV10 relaxation, 7 runs (spin-polarised): from 38 s (9 atoms, 80 k-points, 2 steps) to 8.7 min (18 atoms, 96 k-points, 2 steps) on 16 vCPUs (Intel Xeon), summing to 24 min.", "r²SCAN+rVV10 single point with band energies, 3 runs (9 atoms, spin-polarised): from 43 s (4×4×4 k-mesh, bands at 14 k-points) to 58 s (192 k-points, bands at 39 k-points) on 16 vCPUs, summing to 2.5 min.", "r²SCAN+rVV10+SOC single point with band energies, 2 runs (9 atoms, 4×4×4 k-mesh): 1.9 min (bands at 14 k-points) and 6.2 min (with a search for the band edges over many further k-points) on 16 vCPUs (Intel Xeon).", "Together these used 13 vCPU-hours."]}}